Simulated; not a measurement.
{"formula": "PrPt2", "space_group": "Fd-3m", "property": "relaxed structure and ground state", "method": {"name": "SCAN", "program": "VASP 6.6.1", "in_general": "The crystal is relaxed with density functional theory in VASP, a plane-wave PAW code, using SCAN, a meta-GGA functional, with spin. DFT starts from a learned potential's guess (PET-MAD or PET-OMat) where that lies near the starting structure, and from the starting structure too where the guess goes far. A few collinear magnetic orders are tried wherever a moment survives, and the relaxation keeps the starting symmetry unless such an order lowers it. All this is at 0 K, for perfectly ordered crystals, without zero-point energy, spin–orbit coupling, a Hubbard U or long-range dispersion forces. VASP gives the energies, forces and stresses, and our own optimiser moves the atoms and the cell, with the stress corrected for the finite cutoff.", "caveats": ["Holding 4f in the core can leave false steps in formation energy against La and Lu, which keep it in the valence. We haven't measured them in SCAN. A frozen 4f shell overstates the lanthanides' contraction. In our r²SCAN tests against measured cells, insulators' volumes were typically 2% too large with Pr or Nd and 1 to 2% too small with Dy to Tm, against 0.5% too large with Y, La or Lu.", "Our PAW files hold the 4f electrons of Pr in the core, as those of a trivalent ion, so its 4f moments and levels are left out unless a method treats that shell by name."]}, "notes": ["Pr is calculated as trivalent, with its 4f electrons held in the core, so their moment and levels are left out.", "Holding 4f in the core can leave false steps in formation energy against La and Lu, which keep it in the valence. We haven't measured them in SCAN. A frozen 4f shell overstates the lanthanides' contraction. In our r²SCAN tests against measured cells, insulators' volumes were typically 2% too large with Pr or Nd and 1 to 2% too small with Dy to Tm, against 0.5% too large with Y, La or Lu."], "structure": {"origin_choice": 2, "cell": {"a": 7.717}, "sites": [["Pr", "8a", 0.125, 0.125, 0.125], ["Pt", "16d", 0.5, 0.5, 0.5]], "relaxed_in": "SCAN", "starting_structure": "a measured one from the Crystallography Open Database", "before_relaxation": {"space_group": "Fd-3m", "origin_choice": 2, "cell": {"a": 7.709}, "sites": [["Pr", "8a", 0.125, 0.125, 0.125], ["Pt", "16d", 0.5, 0.5, 0.5]]}}, "values": {"volume_Å3_per_atom": 19.15, "density_g_per_cm3": 15.35, "formation_energy_eV_per_atom": -1.236, "band_gap_eV": 0.0, "magnetic_order_without_4f_moments": "none"}, "measured": ["Measured at an unlisted temperature: a = 7.709 Å (Cryst. Electr. Field Eff. f-Electron Magn., Proc. 4th Int. Conf. 1981, 13, 1982; COD 1538203). The relaxed volume is 0.3% larger."], "notes_on_the_results": {"notes": ["Relaxed PrPt₂: space group Fd-3m, 6 atoms in the primitive cell, 19.15 Å³ per atom, 15.35 g/cm³", "Neighbours: Pr has 12 Pt at 3.20 Å and 4 Pr at 3.34 Å. Pt has 6 Pt at 2.73 Å and 6 Pr at 3.20 Å [icosahedron].", "Formation energy: −1.236 eV per atom, from double hcp Pr (space group P6_3/mmc) and fcc Pt (space group Fm-3m, ferromagnetic in SCAN, unlike the real metal).", "Magnetism: no moments. No lower state came from starting with parallel spins. Pr's 4f moment is left out, since its 4f electrons are held in the core.", "Band gap (SCAN): none, so it is a metal. Its electrons could fill whole bands, but these overlap the next by at least 0.75 eV. The density of states at the Fermi level, averaged over about 0.1 eV, is 0.27 per eV per atom."]}, "run_times": {"this_calculation": ["The learned potential PET-OMat, first guess at the structure, which DFT may not use (6 atoms): 7 s on 4 vCPUs (Intel Xeon).", "VASP, SCAN single point, 4 runs (6 atoms): from 43 s (6×6×6 k-mesh, light settings) to 1.8 min (6×6×6 k-mesh, spin-polarised, light settings) on 4 vCPUs (AMD EPYC), summing to 4.8 min.", "The learned potential PET-OMat, finite-difference Hessian to precondition DFT's relaxation (6 atoms): 10 s on 4 vCPUs (AMD EPYC).", "VASP, SCAN relaxation (6 atoms, 6×6×6 k-mesh, 3 steps): 2.6 min on 4 vCPUs (AMD EPYC).", "VASP, SCAN single point with band energies (6 atoms, 7×7×7 k-mesh, bands at 45 k-points): 3.5 min on 4 vCPUs (AMD EPYC).", "Together these used 45 vCPU-minutes."]}}